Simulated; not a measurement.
{"formula": "Co2RhPt9", "space_group": "P4/mmm", "property": "electric field gradients and quadrupole couplings", "method": {"name": "r²SCAN", "program": "dft", "known_error": "In our tests on 74 crystals, none a known magnet or with a U, 83 quadrupole couplings lay typically 10% from the measured ones, but small ones can be far off, and in four salts with nearly degenerate d orbitals Fe's Mössbauer splittings were mostly 1.6 to 3 times too large."}, "notes": ["Spin–orbit coupling is left out, which can move the gradients at and beside Pt. In our tests it moved some heavy elements' by next to nothing, and Bi's in Bi₂Se₃ by over half.", "The gradients are those of the magnetic state, whose order, uneven filling of the orbitals or slight distortion can give a site a gradient or an asymmetry that the structure's symmetry forbids.", "The remaining notes are on the crystal's structure and ground state.", "r²SCAN puts the magnetic metals Cr, Fe and Co too low in energy beside many of their compounds, so one that has been made can seem unstable, most of all where that element is among its competing phases.", "The magnetic orders were compared without spin–orbit coupling, which is strong on Rh, and can change which is lowest.", "r²SCAN can give a metal moments that are too large, or that the real one lacks, and can choose the wrong order."], "caution": "Some of these results are doubtful; see the notes after them.", "values": {"sites": null}, "structure": {"cell": {"a": 3.891, "c": 11.612}, "sites": [["Co", "2g", 0, 0, 0.3338], ["Rh", "1a", 0, 0, 0], ["Pt", "1c", 0.5, 0.5, 0], ["Pt", "2e", 0, 0.5, 0.5], ["Pt", "2h", 0.5, 0.5, 0.3358], ["Pt", "4i", 0, 0.5, 0.1703]], "relaxed_in": "r²SCAN", "starting_structure": "a calculated one from the Alexandria database"}, "ground_state": {"method": "r²SCAN", "program": "dft", "energy_above_hull_meV_per_atom": 5, "magnetic_order": "antiferromagnetic", "kind_of_order_is_decided_in_this_method": false}, "notes_on_the_results": {"notes": ["The gradients are for atoms at rest. Vzz is the tensor's principal value of largest size, in 10²¹ V/m², and η its asymmetry. A site's number counts its element's sites in the structure's order. None is given as a value, since a gradient at Pt didn't settle.", "The gradient at Pt1 didn't settle, since its Vzz of about −0.78 changes by 0.30 on a coarser mesh of k-points.", "At Pt2, Vzz = −8.06 at right angles to c and η = 0.07.", "At Pt3, Vzz = −6.46 along c and η = 0.", "At Pt4, Vzz = −3.97 at right angles to c and η = 0.05.", "By Löwdin's projections, Pt2's d orbitals hold 8.98 electrons, and dxy + dx²−y² − (dxz + dyz)/2 − dz² is +0.09, with z along the axis of Vzz; Pt3's d orbitals hold 8.96 electrons, and dxy + dx²−y² − (dxz + dyz)/2 − dz² is +0.07, with z along the axis of Vzz; Pt4's d orbitals hold 8.95 electrons, and dxy + dx²−y² − (dxz + dyz)/2 − dz² is +0.04, with z along the axis of Vzz. These counts move charge from anions to cations, so they compare only between sites with like neighbours, and to about 0.03 electron. A positive imbalance makes Vzz more positive, but uneven p orbitals, which aren't counted, often outweigh it.", "Vzz at other sites: Co −2.49, Rh +3.21.", "At another element's site that isn't called unsure, a coarser mesh of k-points may change the gradient by up to a quarter, or by 0.04 × 10²¹ V/m² where it is small.", "The remaining notes are on the crystal's structure and ground state.", "The magnetic order is undecided, since the lowest states are too close to rank with confidence."]}, "run_times": {"this_property": ["r²SCAN single point with electric field gradients, 2 runs (24 atoms, spin-polarised, 800 eV cutoff): 2.2 min (324 k-points) and 3.8 min (512 k-points) on 16 vCPUs (AMD EPYC).", "r²SCAN single point (24 atoms, 324 k-points, spin-polarised): 72 s on 16 vCPUs (AMD EPYC).", "Together these used 1.9 vCPU-hours."]}}